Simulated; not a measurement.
{"series": "Interstitial H at the interface, for amorphous Ta₂O₅ between electrodes, by the electrode", "what_changes": "the electrode", "about": "These values are gathered from the members' own records, and the series may have further members that aren't given here. A pair of members is compared in the methods that have both. The methods disagree on it if two put it in opposite orders, each by more than any stated margin, and it's otherwise too close to tell if one is within that margin. Signs are counted likewise. A percentage is null where the mean size is within the margin. Agreement between methods doesn't show that they're right.", "quantities": [{"quantity": "the formation energy at the electrode's Fermi level, with atoms from their elements, in eV", "methods_and_checks": ["Plane-wave PAW DFT, with waves that fade out about a cutoff of 510 eV and end at 561, a shifted 2×2×1 k-mesh and 0.2 eV of Gaussian smearing, extrapolated to none. The meta-GGA r²SCAN relaxed all the atoms, and so did the screened hybrid HSE06 for a defect that was put over 3.5 Å into the oxide. The other values, with the meta-GGA LAK's and the GGA PBEsol's, are single points on r²SCAN's structures. Each functional's last run had a search for lower electronic states, and a free spin unless a note says otherwise. A hybrid gives the oxide the widest gap of these, and is the least suited to the metal. Against 10 measured barriers for electrons, in stacks with stoichiometric interfaces, HSE06 was 1.34 eV off on average (42% of their size), mostly too low. That failed our check, as it did no better between like cases than predicting no change. Against 8 measured barriers for electrons, in stacks with oxidised interfaces, HSE06 was 0.80 eV off on average (25% of their size), mostly too low. That failed our check, as it did no better between like cases than predicting no change. A defect's shift of the barrier had the measured sign in 9 of 9 cases in HSE06, as a median over sites, though 7 of those medians were under 0.1 eV. No formation energy or size of a shift was checked. The members also differ in their sites' own bonding. Each stack has its own density, of 6 to 11 × 10¹³ defects per cm², and no energy is corrected to a lone defect."], "members": [{"member": "TiN(001) with 5.2 more O per nm², 2.4 Å from the electrode's outer plane at interface 1", "HSE06": -0.33, "LAK": -0.24, "r²SCAN": -0.31, "PBEsol": -0.56}, {"member": "TiN(001), 1.1 Å from the electrode's outer plane at interface 1", "note": "In HSE06, LAK, r²SCAN and PBEsol the oxide's inner atoms hold a little charge at the Fermi level, in the tails of the electrode's states or in states of their own.", "HSE06": 0.45, "LAK": 0.56, "r²SCAN": 0.46, "PBEsol": 0.18}], "agreement": {"margin": 0.05, "all methods": {"on_each_member's_sign": {"agree": 2, "disagree": 0}, "on_each_pair's_order": {"agree": 1, "disagree": 0}}, "LAK against HSE06": {"on_each_member's_sign": {"agree": 2, "disagree": 0}, "on_each_pair's_order": {"agree": 1, "disagree": 0}, "mean_difference": 0.1, "mean_absolute_difference_as_percent_of_the_mean_size": 25.6, "mean_absolute_difference_in_changes_between_members_as_percent_of_their_mean_size": 2.6}, "r²SCAN against HSE06": {"on_each_member's_sign": {"agree": 2, "disagree": 0}, "on_each_pair's_order": {"agree": 1, "disagree": 0}, "mean_difference": 0.015, "mean_absolute_difference_as_percent_of_the_mean_size": 3.8, "mean_absolute_difference_in_changes_between_members_as_percent_of_their_mean_size": 1.3}, "PBEsol against HSE06": {"on_each_member's_sign": {"agree": 2, "disagree": 0}, "on_each_pair's_order": {"agree": 1, "disagree": 0}, "mean_difference": -0.25, "mean_absolute_difference_as_percent_of_the_mean_size": 64.1, "mean_absolute_difference_in_changes_between_members_as_percent_of_their_mean_size": 5.1}}}, {"quantity": "the shift of the electron barrier at the nearer interface, scaled in proportion to 10¹⁴ defects per cm², in eV", "methods_and_checks": ["Plane-wave PAW DFT, with waves that fade out about a cutoff of 510 eV and end at 561, a shifted 2×2×1 k-mesh and 0.2 eV of Gaussian smearing, extrapolated to none. The meta-GGA r²SCAN relaxed all the atoms, and so did the screened hybrid HSE06 for a defect that was put over 3.5 Å into the oxide. The other values, with the meta-GGA LAK's and the GGA PBEsol's, are single points on r²SCAN's structures. Each functional's last run had a search for lower electronic states, and a free spin unless a note says otherwise. A hybrid gives the oxide the widest gap of these, and is the least suited to the metal. Against 10 measured barriers for electrons, in stacks with stoichiometric interfaces, HSE06 was 1.34 eV off on average (42% of their size), mostly too low. That failed our check, as it did no better between like cases than predicting no change. Against 8 measured barriers for electrons, in stacks with oxidised interfaces, HSE06 was 0.80 eV off on average (25% of their size), mostly too low. That failed our check, as it did no better between like cases than predicting no change. A defect's shift of the barrier had the measured sign in 9 of 9 cases in HSE06, as a median over sites, though 7 of those medians were under 0.1 eV. No formation energy or size of a shift was checked. The members also differ in their sites' own bonding. Each stack has its own density, of 6 to 11 × 10¹³ defects per cm², and no energy is corrected to a lone defect."], "members": [{"member": "TiN(001) with 5.2 more O per nm², 2.4 Å from the electrode's outer plane at interface 1", "HSE06": -0.15, "LAK": -0.14, "r²SCAN": -0.13, "PBEsol": -0.1}, {"member": "TiN(001), 1.1 Å from the electrode's outer plane at interface 1", "note": "In HSE06, LAK, r²SCAN and PBEsol the oxide's inner atoms hold a little charge at the Fermi level, in the tails of the electrode's states or in states of their own.", "HSE06": -0.05, "LAK": -0.03, "r²SCAN": -0.03, "PBEsol": -0.03}], "agreement": {"margin": 0.02, "all methods": {"on_each_member's_sign": {"agree": 2, "disagree": 0}, "on_each_pair's_order": {"agree": 1, "disagree": 0}}, "LAK against HSE06": {"on_each_member's_sign": {"agree": 2, "disagree": 0}, "on_each_pair's_order": {"agree": 1, "disagree": 0}, "mean_difference": 0.015, "mean_absolute_difference_as_percent_of_the_mean_size": 15.0, "mean_absolute_difference_in_changes_between_members_as_percent_of_their_mean_size": 10.0}, "r²SCAN against HSE06": {"on_each_member's_sign": {"agree": 2, "disagree": 0}, "on_each_pair's_order": {"agree": 1, "disagree": 0}, "mean_difference": 0.02, "mean_absolute_difference_as_percent_of_the_mean_size": 20.0, "mean_absolute_difference_in_changes_between_members_as_percent_of_their_mean_size": 0.0}, "PBEsol against HSE06": {"on_each_member's_sign": {"agree": 2, "disagree": 0}, "on_each_pair's_order": {"agree": 1, "disagree": 0}, "mean_difference": 0.035, "mean_absolute_difference_as_percent_of_the_mean_size": 35.0, "mean_absolute_difference_in_changes_between_members_as_percent_of_their_mean_size": 30.0}}}]}